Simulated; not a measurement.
{"formula": "Ta5Cu4Ge4", "space_group": "I4/m", "property": "relaxed structure and formation energy", "method": {"name": "r²SCAN", "program": "dft", "known_error": "On alloys and other crystals with few anions or none in our tests, it missed measured formation enthalpies by 0.05 eV per atom and volumes by 1.5% on average. Its competing phases and elements may have used any of our builds. Put on one zero, their energies agreed within 0.13 meV per atom in nine of ten, but about one magnetic run in fifty ended in another state."}, "notes": ["A learned potential took the relaxation's first steps, and DFT finished it. No distortion of lower symmetry was looked for, except any that an order of spins or orbitals brings, so the crystal may be unstable against one.", "The values with spin–orbit coupling rest on a further run, with no atom moved. All the others leave it out.", "The hull is built from a list of measured and predicted phases of these elements, in the same method. Most of those were relaxed by a learned potential and then loosely by DFT, which in a few left the potential's cell as it was.", "In our tests the cohesive energies of 22 transition metals missed by 0.4 eV per atom on average, and a compound carries its elements' errors in proportion.", "The states at the Fermi level are averaged over about 0.1 eV.", "A label such as Ta1 counts that element's sites, in the structure's order.", "The formation energy is relative to bcc Ta, fcc Cu and diamond Ge.", "Our list of phases has no other structure of this formula, so none was compared."], "values": {"formation_energy_eV_per_atom": -0.282, "energy_above_hull_meV_per_atom": 0, "cohesive_energy_eV_per_atom": 5.73, "band_gap_eV": 0.0, "states_at_fermi_level_per_eV_per_atom": 0.26, "unenhanced_sommerfeld_coefficient_mJ_per_K2_per_mol_of_atoms": 0.61, "density_g_per_cm3": 12.5, "volume_Å3_per_atom": 14.81, "magnetic_order": "none", "formation_energy_with_spin_orbit_eV_per_atom": -0.285, "band_gap_with_spin_orbit_eV": 0.0, "states_at_fermi_level_with_spin_orbit_per_eV_per_atom": 0.28, "dimensions_of_bonding": 3, "is_polar": false, "nearest_neighbours_Å": {"Cu–Ge": 2.37, "Ta–Ge": 2.62}, "neighbours": {"Ta1": "4 Ge at 2.66 Å and 10 Ta (8 at 3.01 and 2 at 3.66 Å)", "Ta2": "5 Ge (2 at 2.62, 2 at 2.73 and 1 at 2.79 Å), 4 Cu (2 at 2.96, 1 at 2.98 and 1 at 3.02 Å) and 6 Ta (2 at 3.01, 2 at 3.31 and 2 at 3.37 Å)", "Cu": "3 Ge (2 at 2.37 and 1 at 2.39 Å), 5 Cu (4 at 2.62 and 1 at 2.65 Å) and 4 Ta (2 at 2.96, 1 at 2.98 and 1 at 3.02 Å)", "Ge": "3 Cu (2 at 2.37 and 1 at 2.39 Å) and 6 Ta at 2.62 to 2.79 Å"}, "shortest_distances_of_other_pairs_Å": {"Ge–Ge": 3.66}, "lowest_mixture_of_other_formulas": [{"formula": "Ta5Ge3", "space_group": "I4/mcm", "share_of_atoms": 0.615, "formation_energy_eV_per_atom": -0.418, "structure_is_from": "our own calculations"}, {"formula": "Cu", "share_of_atoms": 0.308}, {"formula": "Ge", "share_of_atoms": 0.077}], "energy_above_that_mixture_meV_per_atom": -24}, "structure": {"cell": {"a": 10.25, "c": 3.664}, "sites": [["Ta", "2a", 0, 0, 0], ["Ta", "8h", 0.3052, 0.3726, 0], ["Cu", "8h", 0.1015, 0.5803, 0], ["Ge", "8h", 0.061, 0.2527, 0]], "relaxed_in": "r²SCAN", "before_relaxation": {"source": "a guess, made by putting other elements into another crystal's structure, and relaxing or resizing it with learned potentials", "space_group": "I4/m", "cell": {"a": 10.243, "c": 3.659}, "sites": [["Ta", "2a", 0, 0, 0], ["Ta", "8h", 0.3047, 0.3732, 0], ["Cu", "8h", 0.1007, 0.5791, 0], ["Ge", "8h", 0.0615, 0.2521, 0]]}}, "notes_on_the_results": {"notes": ["The relaxed crystal is itself among the listed phases, one built by analogy with a form of Nb₅Cu₄Si₄.", "No lower state came from starting with parallel spins."]}, "run_times": {"relaxation_and_ground_state": ["The learned potential PET-MAD, first guess at the structure, which DFT may not use (13 atoms): 11 s on 4 vCPUs (Intel Xeon).", "r²SCAN single point, 4 runs (13 atoms): from 10 s (48 k-points, spin-polarised) to 18 s (160 k-points, spin-polarised, light settings) on 4 vCPUs (Intel Xeon), summing to 50 s.", "r²SCAN single point (13 atoms, 648 k-points): 13 s on 16 vCPUs (AMD EPYC).", "r²SCAN relaxation (13 atoms, 192 k-points, 5 steps): 10 s on 16 vCPUs (AMD EPYC).", "r²SCAN single point with band energies (13 atoms, 324 k-points, bands at 195 k-points): 18 s on 16 vCPUs (AMD EPYC).", "r²SCAN single point with density of states (13 atoms, 135 k-points, 1,080-point k-mesh for the density of states): 13 s on 16 vCPUs (AMD EPYC).", "r²SCAN+SOC single point with density of states (13 atoms, 135 k-points, 1,080-point k-mesh for the density of states): 37 s on 16 vCPUs (AMD EPYC).", "Together these used 28 vCPU-minutes."]}}